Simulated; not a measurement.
{"formula": "CsCaPmCl6", "space_group": "P-31c", "property": "refractive index and optical absorption", "method": {"name": "r²SCAN+rVV10 by independent particles, moved to HSE06's gap, without excitons, local fields, phonons or spin–orbit coupling", "program": "our DFT code", "known_error": "We have no test with 4f electrons held in the core, and in our tests on 54 other crystals with direct gaps over 1.2 eV, it missed the refractive index measured below the gap by 3% on average."}, "notes": ["The 4f electrons of Pm are held in the core, so every transition from or to them is missing, and the real crystal can absorb light below these onsets.", "The onsets rest on HSE06's gap, which is too narrow in such halides, and leave out excitons, which lower a real edge and so take back part of that error. In our tests on five, that gap lay from 1.5 eV under the measured edge of absorption to 0.3 above it.", "Coordinates of k are in the reciprocal axes of the conventional cell.", "The remaining notes are on the crystal's structure and ground state.", "Pm is calculated as trivalent, with its 4f electrons held in the core, so their moment and levels are left out. Its PAW file is pslibrary's, regenerated with an added f projector that was set by agreement with VASP.", "The gap in r²SCAN+rVV10 is usually too narrow, but the 4f levels that are left out, above all Pr's and Tb's, can really lie inside a wide gap, and make the real one narrower still."], "values": {"refractive_index_at_long_wavelengths": 1.61, "electronic_permittivity": 2.6, "refractive_index_at_589_nm": 1.63, "refractive_index_at_589_nm_by_polarisation": {"across c": 1.64, "along c": 1.63}, "birefringence_at_long_wavelengths": 0.006, "birefringence_at_589_nm": 0.006, "abbe_number": 43, "onset_of_direct_absorption_at_1_per_μm_eV": 6.77, "onset_above_band_gap_eV": 0.03, "onset_of_direct_absorption_at_10_per_μm_eV": 6.83, "direct_absorption_at_589_nm_per_μm": 0, "efficiency_of_an_ideal_solar_cell_0.5_μm_thick_by_direct_absorption_percent": 0.0}, "structure": {"cell": {"a": 7.191, "c": 14.359}, "sites": [["Cs", "2b", 0, 0, 0], ["Ca", "2c", "1/3", "2/3", 0.25], ["Pm", "2d", "2/3", "1/3", 0.25], ["Cl", "12i", 0.0006, 0.3867, 0.641]], "relaxed_in": "r²SCAN+rVV10", "starting_structure": "a calculated one from the Alexandria database"}, "ground_state": {"method": "r²SCAN+rVV10", "program": "our DFT code", "energy_above_hull_meV_per_atom": 66, "magnetic_order_without_4f_moments": "none"}, "notes_on_the_results": {"notes": ["Every transition is moved up by 0.90 eV, which makes the least direct gap 6.77 eV, as in HSE06. The band gap in HSE06 is 6.74 eV, and without phonons nothing is absorbed between the two.", "The transition across r²SCAN+rVV10's least direct gap, at a point near k = (0.67, −0.33, 0.22), is weak: its Kane energy 2|p|²/m is 0.04 eV, as a mean over polarisations (0.00 across c and 0.13 along c). Several states lie at each end, and the Kane energy is summed over those at one end. The first transition at that point whose mean Kane energy is 1 eV or more lies 0.28 eV higher. But absorption is strong just above that gap, so the transition across the least direct gap doesn't describe the edge.", "The polarisations' onsets lie close together: their spread, from where one reaches 1 per μm to where all do, is 0.01 eV.", "Up to 14 eV, the mean ε₂, smoothed by 0.1 eV, has 5 peaks, of which the lowest in energy and the most prominent are 4.1 at 7.1 eV, 3.9 at 8.6 eV, 3.8 at 9.0 eV and 2.1 at 12.8 eV."]}, "run_times": {"this_property": ["Our DFT code, HSE06 single point with band energies (18 atoms, 12 k-points, bands at 4 k-points): 4.1 min on 16 vCPUs (Intel Xeon).", "Our DFT code, r²SCAN+rVV10 single point with independent-particle optics (18 atoms, 32 k-points, 211 bands, k·p interpolation between the k-points): 2.1 min on 4 vCPUs (Intel Xeon).", "Our DFT code, r²SCAN+rVV10 single point with independent-particle optics (18 atoms, 32 k-points, 1 k-point for the optics, 86 empty bands): 68 s on 4 vCPUs (Intel Xeon).", "Together these used 79 vCPU-minutes."]}}